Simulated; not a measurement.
{"formula": "PbBrCl", "space_group": "Pnma", "property": "refractive index and optical absorption", "method": {"name": "r²SCAN+rVV10 by independent particles, moved to HSE06's gap, without excitons, local fields, phonons or spin–orbit coupling", "program": "dft", "known_error": "In our tests on 54 crystals with direct gaps over 1.2 eV, it missed the refractive index measured below the gap by 3% on average, while Abbe numbers were about a quarter too high, and absorption near the edge was often only half the measured."}, "notes": ["The onsets share the error of HSE06's gap. In our tests on ten halides of Tl or Pb, HSE06 without spin–orbit coupling missed the measured gap by 0.3 eV on average, either way.", "In our tests on five halides of Tl or Pb, HSE06's gap with the coupling was 0.4 to 1.0 eV narrower than the measured one.", "Coordinates of k are in the reciprocal axes of the conventional cell.", "The remaining notes are on the crystal's structure and ground state.", "Without spin–orbit coupling, the gap in r²SCAN+rVV10 of a halide of Tl or Pb is typically about 10% too narrow.", "With spin–orbit coupling a gap in r²SCAN+rVV10 is usually too narrow, so it needn't be nearer the real one than the gap without."], "caution": "Some of these results are doubtful; see the notes after them.", "structure": {"cell": {"a": 7.755, "b": 4.572, "c": 9.179}, "sites": [["Pb", "4c", 0.247, 0.25, 0.1045], ["Br", "4c", 0.4719, 0.25, 0.8318], ["Cl", "4c", 0.3585, 0.25, 0.4318]], "relaxed_in": "r²SCAN+rVV10", "starting_structure": "a calculated one from the Materials Project"}, "values": {"refractive_index_at_long_wavelengths": 2.31, "electronic_permittivity": 5.36, "refractive_index_at_589_nm": 2.42, "refractive_index_at_589_nm_by_polarisation": {"along a": 2.42, "along b": 2.44, "along c": 2.4}, "birefringence_at_long_wavelengths": 0.037, "birefringence_at_589_nm": 0.043, "abbe_number": 17, "onset_of_direct_absorption_at_1_per_μm_eV": 4.55, "onset_above_band_gap_eV": 0.2, "onset_of_direct_absorption_at_10_per_μm_eV": 4.62, "direct_absorption_at_589_nm_per_μm": 0, "efficiency_of_an_ideal_solar_cell_0.5_μm_thick_by_direct_absorption_percent": 0.0}, "ground_state": {"method": "r²SCAN+rVV10", "program": "dft", "energy_above_hull_meV_per_atom": 0, "magnetic_order": "none"}, "notes_on_the_results": {"notes": ["Every transition is moved up by 0.52 eV, which makes the least direct gap 4.55 eV, as in HSE06. The band gap in HSE06 is 4.35 eV, and without phonons nothing is absorbed between the two.", "The transition across r²SCAN+rVV10's least direct gap, at a point near k = (0.34, 0, 0.45), is allowed: its Kane energy 2|p|²/m is 1.53 eV, as a mean over polarisations (2.6 along a, 0.00 along b and 2.0 along c). Several states lie at each end, and the Kane energy is summed over those at one end.", "Up to 12 eV, the mean ε₂, smoothed, has peaks of 12 at 5.5 eV and 4.8 at 11.0 eV.", "Spin–orbit coupling, which is left out, narrows the least direct gap by 0.64 eV, and may move the onsets by as much.", "The remaining notes are on the crystal's structure and ground state.", "Learned potentials relaxed some other structures of this formula and put them higher, and DFT didn't calculate them, so one may still be lower."]}, "run_times": {"this_property": ["HSE06 single point with band energies (12 atoms, 16 k-points, bands at 10 k-points): 23 s on 16 vCPUs (AMD EPYC).", "r²SCAN+rVV10 single point with independent-particle optics, 2 runs (12 atoms, 54 k-points): 32 s (1 k-point for the optics, 29 empty bands) and 3.2 min (59 empty bands) on 4 vCPUs (AMD EPYC).", "Together these used 21 vCPU-minutes."]}}